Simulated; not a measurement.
{"formula": "MgV5O12", "space_group": "P1", "property": "Bader charges", "method": {"name": "r²SCAN+U (U = 1 eV on V), with Bader's analysis of the density", "program": "our DFT code", "known_error": "In our tests on over 100 crystals, our DFT code's and VASP's mean charges of an element differed by 0.01 e in the median, and by about 0.3 e at most, in perchlorates, where our DFT code's match a calculation with all the electrons."}, "notes": ["Sites are numbered by element in the order of the structure's list, and are given only where an element's atoms differ by 0.05 e or more.", "A Bader charge is not an oxidation state: in a salt it's usually smaller, and in an alloy it also counts how the atoms share the space.", "Our own script averages the atoms' charges, and gives any maximum of the density on a bond between two like atoms of a non-metal or metalloid to those atoms.", "The remaining notes are on the crystal's structure and ground state.", "In our tests on oxides, the gap in r²SCAN with a U missed measured ones by 0.5 eV on average, and was about as often too wide as too narrow.", "r²SCAN+U can choose the wrong magnetic order, or give one to a crystal that really has none."], "caution": "The crystal's structure or ground state is in some doubt; see the notes after the results.", "structure": {"cell": {"a": 5.759, "b": 6.671, "c": 6.746, "alpha": 84.26, "beta": 74.37, "gamma": 75.23}, "sites": [["Mg", "1a", 0.0012, 0.0007, -0.0016], ["V", "1a", 0.4837, 0.8338, 0.1691], ["V", "1a", 0.4937, 0.3066, 0.2852], ["V", "1a", 0.5095, 0.705, 0.692], ["V", "1a", 0.9873, 0.1231, 0.4793], ["V", "1a", 0.9985, 0.5304, 0.8775], ["O", "1a", 0.0074, 0.3041, 0.9968], ["O", "1a", 0.1409, 0.9596, 0.2599], ["O", "1a", 0.2041, 0.2918, 0.4303], ["O", "1a", 0.3023, 0.541, 0.7409], ["O", "1a", 0.4032, 0.8793, 0.8807], ["O", "1a", 0.4739, 0.5433, 0.1648], ["O", "1a", 0.5274, 0.8135, 0.4586], ["O", "1a", 0.6072, 0.1014, 0.1226], ["O", "1a", 0.6912, 0.2736, 0.4476], ["O", "1a", 0.8071, 0.5593, 0.7059], ["O", "1a", 0.8736, 0.7256, 0.0451], ["O", "1a", 0.993, 0.9945, 0.7006]], "relaxed_in": "r²SCAN+U (U = 1 eV on V)", "starting_structure": "a calculated one from the Materials Project"}, "values": {"mean_charges_e": {"Mg": 1.78, "V": 2.23, "O": -1.08}, "charges_of_unlike_sites_e": {"V1": 2.01, "V2": 2.31, "V3": 2.32, "V4": 2.19, "V5": 2.32, "O1": -1.01, "O2": -1.2, "O3": -1.03, "O4": -1.04, "O5": -1.1, "O6": -1.06, "O7": -1.0, "O8": -1.15, "O9": -1.07, "O10": -1.04, "O11": -1.12, "O12": -1.09}, "mean_basin_volumes_Å3": {"Mg": 4.8, "V": 7.7, "O": 16.1}}, "ground_state": {"method": "r²SCAN+U", "program": "our DFT code", "energy_above_hull_meV_per_atom": 39, "magnetic_order": "ferromagnetic", "kind_of_order_is_decided_in_this_method": false}, "notes_on_the_results": {"notes": ["The remaining notes are on the crystal's structure and ground state.", "The magnetic order is undecided, since the lowest states are too close to rank with confidence.", "The gap depends on the order: in r²SCAN+U and on the same k-points, another state, with opposed spins and no net moment, has a gap that is 0.06 eV wider."]}, "run_times": {"this_property": ["Our DFT code, r²SCAN+U single point with Bader charges (18 atoms, 192 k-points, spin-polarised): 77 s on 16 vCPUs (AMD EPYC)."]}}